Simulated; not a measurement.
{"formula": "Mn6GeSi", "space_group": "P4/mmm", "property": "magnetic moments under pressure", "method": {"name": "r²SCAN, from cells of slightly less and more volume with the shape and atoms relaxed, at 0 K", "program": "dft", "known_error": "In our tests of r²SCAN on three strongly magnetic metals, the net moment's fall with pressure was within 12% of the measured one in two of them, but three times too small in YFe₂, and in 29 crystals whose d ln m/d ln V was 1 or more, another meta-GGA found no magnetic order in half, and typically differed by a factor of two in the rest."}, "notes": ["r²SCAN can give V, Cr or Mn moments that are too large, or that the real metal lacks, and may then make it far too soft. In one test, on ten metals in which a third or more of the atoms were of those elements and had at least 1 μB, three bulk moduli were 24 to 43% below the measured ones, and the rest within 18%.", "The remaining notes are on the crystal's structure and ground state.", "r²SCAN can give a metal moments that are too large, or that the real one lacks, and can choose the wrong order.", "r²SCAN's large moments on Mn made several metals' volumes over 5% too large in our tests."], "caution": "The crystal's structure or ground state is in some doubt; see the notes after the results.", "structure": {"cell": {"a": 3.724, "c": 7.17}, "sites": [["Mn", "1a", 0, 0, 0], ["Mn", "1d", 0.5, 0.5, 0.5], ["Mn", "4i", 0, 0.5, 0.2438], ["Ge", "1b", 0, 0, 0.5], ["Si", "1c", 0.5, 0.5, 0]], "relaxed_in": "r²SCAN", "starting_structure": "a calculated one from the Open Quantum Materials Database"}, "values": {"log_moment_slope_with_log_volume": 1.09, "hydrostatic_bulk_modulus_GPa": 138}, "ground_state": {"method": "r²SCAN", "program": "dft", "energy_above_hull_meV_per_atom": 0, "magnetic_order": "ferrimagnetic"}, "notes_on_the_results": {"notes": ["With 2% less and more volume (steps of 0.02 in ln V), and the shape and atoms relaxed, in the same magnetic order, the pressure changes by +2.91 and −2.60 GPa, which is a bulk modulus of 138 GPa. Each 1% of volume changes a by 0.29% and c by 0.42%.", "The integral of the spin density's size, which is 2.19 μB per atom, changes by −2.16% when squeezed and by +2.18% when stretched, so d ln m/d ln V is 1.09. The net moment changes by −0.039 and +0.053 μB per formula unit.", "The remaining notes are on the crystal's structure and ground state.", "The crystal's relaxation moved far from the starting structure."]}, "run_times": {"this_property": ["r²SCAN relaxation in a fixed cell, 5 runs (8 atoms, 968 k-points, spin-polarised): from 9 s (1 step) to 17 s (3 steps) on 16 vCPUs (AMD EPYC), summing to 64 s."]}}